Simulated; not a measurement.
{"formula": "Sr2YVO6", "space_group": "C2/m", "property": "orbital make-up of the electronic states", "method": {"name": "r²SCAN, with Löwdin's projections of the states", "program": "our DFT code", "known_error": "In our tests on 61 crystals, our DFT code and VASP agreed within 0.05 eV on a centre and 1 point on a share nine times in ten, but another choice of orbitals often changes a share by 10 to 60% of itself, and typically moves a centre by 0.1 eV, or by 0.3 for an early metal's d and 0.7 for a metal's p."}, "notes": ["Our DFT code projects the states on free atoms' orbitals, made orthogonal by Löwdin's method, and our own script averages over energy, so counts and shares are approximate.", "A shell's centre is the mean energy of the middle 80% of its filled states, over all its element's atoms, and its marks are the means around their 10% and 90% points. Its count includes its share of the bonds, so a formally empty shell has one too.", "What a shell has below the lowest energy that is counted, as in the 2s bands of N, O and F, is left out, so its count can be short.", "Energies are from the valence-band top, and states are counted down to −12 eV. A shell may have gaps between its marks, so its centre is a mean and needn't be a level. Weight in a distant band can pull a mark far out, and the centre too.", "The shares of the highest filled and the lowest empty state are means over any states that are degenerate with them. Those within 0.3 eV can differ, since a flatter band nearby can outweigh that state.", "The rest of the states lies in shells that aren't named, such as most elements' outer s, or in no orbital, as between the atoms. Most metals' empty p shells aren't projected on, so their neighbours' counts and shares take in part of that weight.", "The empty d shell of Sr is projected on for the shares, and not for the counts.", "The d shells of Sr and Y are wide enough to take in part of the neighbours' states, so their weight in the filled states can be too high.", "The remaining notes are on the crystal's structure and ground state.", "The gap in r²SCAN is typically 20 to 30% too narrow, by our tests."], "values": {"filled_shells": {"Y 4d": {"electrons_per_atom": 1.3, "centre_eV": -2.44, "lower_mark_eV": -3.9, "upper_mark_eV": -0.8}, "V 3d": {"electrons_per_atom": 2.8, "centre_eV": -3.49, "lower_mark_eV": -4.0, "upper_mark_eV": -2.6}, "O 2p": {"electrons_per_atom": 5.0, "centre_eV": -1.85, "lower_mark_eV": -3.7, "upper_mark_eV": -0.4}}, "shares_within_0.3_eV_of_the_valence_band_top_percent": {"O 2p": 95, "Sr 4d": 3, "the rest": 2}, "shares_within_0.3_eV_of_the_conduction_band_bottom_percent": {"V 3d": 75, "O 2p": 13, "Y 4d": 8, "Sr 4d": 3, "the rest": 2}, "shares_of_the_highest_filled_state_percent": {"O 2p": 96, "Sr 4d": 3, "the rest": 1}, "shares_of_the_lowest_empty_state_percent": {"V 3d": 78, "Y 4d": 10, "O 2p": 6, "Sr 4d": 4, "the rest": 2}}, "structure": {"cell": {"a": 9.828, "b": 5.697, "c": 5.76, "beta": 125.08}, "sites": [["Sr", "4i", 0.2473, 0, 0.7393], ["Y", "2a", 0, 0, 0], ["V", "2d", 0, 0.5, 0.5], ["O", "4i", 0.2721, 0, 0.201], ["O", "8j", 0.039, 0.2677, 0.3118]], "relaxed_in": "r²SCAN", "starting_structure": "a calculated one from the Alexandria database"}, "ground_state": {"method": "r²SCAN", "program": "our DFT code", "energy_above_hull_meV_per_atom": 117, "magnetic_order": "none"}, "run_times": {"this_property": ["Our DFT code, r²SCAN single point with density of states, 2 runs (10 atoms, 6×6×6 k-mesh, 14×14×14 k-mesh for the density of states): 32 to 34 s each on 16 vCPUs (AMD EPYC).", "Of these, the runs added for the analysis of the shells (methods run: r²SCAN) used 8.5 vCPU-minutes.", "Of these, the runs added for the analysis of the band edges (methods run: r²SCAN) used 9.1 vCPU-minutes.", "A calculation may also rest on runs that weren't added for it."]}}